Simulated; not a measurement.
{"formula": "K2NiAs2", "space_group": "Cmcm", "property": "dielectric response", "method": {"name": "r²SCAN perturbation theory for the field, and r²SCAN+rVV10 finite displacements for the vibrations, at 0 K", "program": "dft", "known_error": "In our tests against measurements, in r²SCAN, electronic permittivities over 5, in transition metals' compounds, were typically 16% too high (12 crystals), and static ones under 20 in those compounds were 13% off (10, mostly measured at room temperature)."}, "notes": ["In our tests on crystals that have gaps under 1.5 eV and no Pb or Bi, the electronic permittivity was up to 40% off.", "The indices and the reflectance, at normal incidence, hold well below the gap and above the vibrations, and the polarisability is by Clausius and Mossotti's relation. A single permittivity is a mean over directions, and the single index and the reflectance follow from the mean electronic permittivity. The principal indices are listed lowest first, and the birefringence is their spread.", "Tensors have x along a and y in the plane of a and b, and a Born tensor is that of the atom at its site's listed position, with a row for each direction of the field. An element's sites are numbered in the structure's order.", "The listed frequencies are harmonic, at Γ and transverse, with each degenerate set given once. Stability away from Γ wasn't calculated."], "caution": "Some of these results are doubtful; see the notes after them.", "structure": {"cell": {"a": 6.54, "b": 13.788, "c": 5.689}, "sites": [["K", "4c", 0, 0.2073, 0.25], ["K", "4c", 0, 0.5914, 0.25], ["Ni", "4a", 0, 0, 0], ["As", "8g", 0.185, 0.8978, 0.25]], "relaxed_in": "r²SCAN+rVV10", "starting_structure": "a measured one from the Crystallography Open Database"}, "values": {"static_permittivity": 12.3, "electronic_permittivity": 8.24, "ionic_permittivity": 4.01, "refractive_index": 2.87, "principal_refractive_indices": [2.517, 2.785, 3.259], "birefringence": 0.741, "reflectance_below_the_gap": 0.234, "electronic_polarisability_Å3_per_formula_unit": 21.6, "static_permittivity_tensor": [[13.3, 0, 0], [0, 9.69, 0], [0, 0, 13.8]], "electronic_permittivity_tensor": [[7.76, 0, 0], [0, 6.34, 0], [0, 0, 10.6]], "born_charges_e": [{"site": "K1", "mean": 1.19, "tensor": [[0.8, 0, 0], [0, 1.55, 0], [0, 0, 1.21]]}, {"site": "K2", "mean": 1.27, "tensor": [[1.69, 0, 0], [0, 0.92, 0], [0, 0, 1.19]]}, {"site": "Ni", "mean": -0.22, "tensor": [[0.97, 0, 0], [0, -0.46, -0.39], [0, 0.74, -1.18]]}, {"site": "As", "mean": -1.12, "tensor": [[-1.73, 0.77, 0], [1.36, -1.01, 0], [0, 0, -0.61]]}], "infrared_active_frequencies_cm-1": [64, 94, 98, 100, 117, 126, 128, 132, 157, 179, 217, 296, 334], "permittivity_that_each_adds": [0.23, 0.55, 0.5, 0.93, 0.18, 0.39, 0.22, 0.37, 0.26, 0.29, 0.06, 0.01, 0.03], "other_optical_frequencies_cm-1": [57, 73, 85, 101, 110, 118, 131, 134, 143, 149, 169, 175, 177, 287], "highest_polar_longitudinal_frequency_cm-1": 337}, "ground_state": {"method": "r²SCAN+rVV10", "program": "dft", "energy_above_hull_meV_per_atom": 0, "magnetic_order": "none"}, "notes_on_the_results": {"notes": ["The least direct gap is only 0.33 eV in r²SCAN+rVV10, whose gaps are usually too narrow, so the electronic permittivity and the figures that grow with it may be too large. In our tests r²SCAN's ε∞ was 7% above measurement in GaAs, but 29% in Cu₂O, whose band edge has d states.", "Of the 4.01 that the ions add to the mean permittivity, 0.93 comes from the vibration at 100 cm⁻¹ (kinetic energy 70% K and 26% As), 0.55 from that at 94 cm⁻¹ (85% K) and 0.50 from that at 98 cm⁻¹ (90% K). The lowest vibration that adds 0.1 or more is at 64 cm⁻¹ (64% As and 26% Ni), and adds 0.23. The polar vibrations' mean frequency, weighted by what each adds and taken over inverse squares, is 106 cm⁻¹.", "The lowest optical vibration's kinetic energy is 99% As, and the highest one's 60% Ni and 40% As.", "The structure's symmetry forbids piezoelectricity.", "The remaining notes are on the crystal's structure and ground state.", "In r²SCAN+rVV10, a gap as narrow as this crystal's is often half the real one, or less."]}, "run_times": {"this_property": ["r²SCAN+rVV10 finite-difference Γ-point phonons with their ground state (10 atoms, 160 k-points): 54 s on 16 vCPUs (AMD EPYC).", "r²SCAN DFPT permittivity and Born charges with their ground state (10 atoms, 160 k-points, further k-points of its own for the field's response): 71 s on 16 vCPUs (AMD EPYC).", "Together these used 33 vCPU-minutes."]}}